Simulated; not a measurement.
{"formula": "Mg3PdGa", "space_group": "Pm", "property": "orbital make-up of the electronic states", "method": {"name": "r²SCAN, with Löwdin's projections of the states", "program": "our DFT code", "known_error": "In our tests on 61 crystals, our DFT code and VASP agreed within 0.05 eV on a centre and 1 point on a share nine times in ten, but another choice of orbitals often changes a share by 10 to 60% of itself, and typically moves a centre by 0.1 eV, or by 0.3 for an early metal's d and 0.7 for a metal's p."}, "notes": ["Our DFT code projects the states on free atoms' orbitals, made orthogonal by Löwdin's method, and our own script averages over energy, so counts and shares are approximate.", "A shell's centre is the mean energy of the middle 80% of its filled states, over all its element's atoms, and its marks are the means around their 10% and 90% points. Its count includes its share of the bonds, so a formally empty shell has one too.", "Energies are from the Fermi level, and states are counted down to −12 eV, or −17 for Ga 4s and Ga 4p. A shell may have gaps between its marks, so its centre is a mean and needn't be a level. Weight in a distant band can pull a mark far out, and the centre too.", "Densities of states are of both spins, and are converged to about 5%, except beside narrow peaks and in dips. Those at the Fermi level are averaged over about 0.1 eV, so beside a steep edge they take in its tail."], "caution": "Some of these results are doubtful; see the notes after them.", "structure": {"cell": {"a": 5.546, "b": 4.451, "c": 7.917, "beta": 109.32}, "sites": [["Mg", "1a", 0, 0, 0], ["Mg", "1a", 0.0874, 0, 0.4354], ["Mg", "1a", 0.3914, 0, 0.8085], ["Mg", "1a", 0.6301, 0, 0.5232], ["Mg", "1b", 0.2875, 0.5, 0.2526], ["Mg", "1b", 0.9682, 0.5, 0.714], ["Pd", "1b", 0.4033, 0.5, 0.6167], ["Pd", "1b", 0.8014, 0.5, 0.3402], ["Ga", "1a", 0.5774, 0, 0.1678], ["Ga", "1b", 0.689, 0.5, 0.9817]], "relaxed_in": "r²SCAN", "starting_structure": "a calculated one from the Alexandria database"}, "values": {"filled_shells": {"Pd 4d": {"electrons_per_atom": 9.6, "centre_eV": -3.38, "lower_mark_eV": -4.3, "upper_mark_eV": -2.2}, "Ga 4s": {"electrons_per_atom": 1.4, "centre_eV": -6.44, "lower_mark_eV": -9.0, "upper_mark_eV": -1.8}, "Ga 4p": {"electrons_per_atom": 3.1, "centre_eV": -2.96, "lower_mark_eV": -6.4, "upper_mark_eV": -0.6}}, "states_at_the_fermi_level_per_eV_per_atom": 0.28, "mean_states_per_eV_per_atom_in_ranges_from_the_fermi_level": {"−1.5 to 0 eV": 0.36, "−0.3 to 0 eV": 0.3, "0 to 0.3 eV": 0.26, "0 to 1.5 eV": 0.29}, "shares_at_the_fermi_level_percent": {"Ga 4p": 24, "Pd 4d": 8, "Ga 4s": 5, "the rest": 62}, "states_at_the_fermi_level_per_eV_per_atom_of_its_element": {"Pd 4d": 0.11, "Ga 4s": 0.076, "Ga 4p": 0.34}}, "ground_state": {"method": "r²SCAN", "program": "our DFT code", "energy_above_hull_meV_per_atom": 84, "magnetic_order": "none"}, "notes_on_the_results": {"notes": ["Within 1.5 eV of the Fermi level the density of states, per eV and atom and averaged over about 0.1 eV, is highest (0.41) at −0.80 eV. Within 1.5 eV of the Fermi level it is lowest (0.22) at +0.40 eV.", "The rest of the states lies in shells that aren't named, such as most elements' outer s, or in no orbital, as between the atoms. At the Fermi level it is so large that the named shells are a poor description. Most metals' empty p shells aren't projected on, so their neighbours' counts and shares take in part of that weight.", "The remaining notes are on the crystal's structure and ground state.", "Started from a learned potential's guess instead, DFT relaxes the crystal into another form, with space group Pm and 19.09 Å³ per atom, which is 9 meV per atom lower.", "Another structure of this formula, one from Alexandria in space group Pmmn, lies 57 meV per atom below the crystal."]}, "run_times": {"this_property": ["Our DFT code, r²SCAN single point with density of states (10 atoms, 280 k-points, 1,755-point k-mesh for the density of states): 1.7 min on 16 vCPUs (Intel Xeon)."]}}